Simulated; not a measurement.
{"fragment": "Ta(NH2)I5", "formula": "TaH2NI5", "face": "ε-TaN(10-11)", "about": "Part of a network of reactions for the thermal atomic layer deposition of TaN on itself. The slab was cut from the crystal at rev-vdW-DF2's lattice (a = 5.210, c = 2.913 Å), and is 9.2 Å thick, with its lowest 58% of atoms held and N outermost. In rev-vdW-DF2 it had the lowest surface energy of 12 endings with the film's own formula, of 4 low-index faces that aren't polar, each in its smallest cell. In rev-vdW-DF2's tests of this slab with Cl, CO and an adatom, a finer k-mesh than the energies' moved an energy of adsorption by up to 0.02 eV (0.7%), a wider cell (where the site was the same) by 0.006 eV (0.3%), and more held layers by 0.03 eV (1.1%), where the percentages are of those energies' mean size. Vibrations are taken on a rigid slab, so by the reduced mass the stretch of a bond to one of its N, other than H's, can be a quarter or more too low. The film is taken to be this form of the crystal, though it may grow in another, or be amorphous.", "method": "Plane-wave PAW DFT. rev-vdW-DF2 made the structures and vibrations, from starts that learned potentials proposed, and r²SCAN+rVV10, optB88-vdW and RPBE are single points on those structures. optB88-vdW is close kin to rev-vdW-DF2, so their agreement shows little, and RPBE has no dispersion, so it binds large fragments too weakly. A star marks what is adsorbed. Each fragment is alone in its cell on a clean face, where a film that grows is crowded and rough. Energies are electronic, with no zero-point energy unless they say so. The slab is Ta48N48, with its lowest 56 atoms held, in a cell of 1.12 nm² by 27.5 Å, with a dipole correction. Its k-mesh is 2×2 shifted for structures and 3×3 shifted for energies, which are extrapolated from a Gaussian smearing of 0.2 eV. Each energy had a search for lower electronic states. rev-vdW-DF2's also tested for a magnet, and the other methods have spin only where it found one. Free molecules and solids were relaxed in rev-vdW-DF2 too, in cells and meshes of their own, and each method has one cutoff for them and the slab. Atoms count as bonded within 1.22 times the sum of their covalent radii plus 0.1 Å, and hollows of different stacking aren't told apart. Wavenumbers are with the slab held still, so by the reduced mass the stretch of a bond to one of its atoms is too low, by up to about half where that atom is much the lighter.", "search": "The learned potential PET-MAD relaxed 112 starts, which were made by docking it at random sites. It then tried 96 changes to the lowest. Another learned potential relaxed 144 more starts. DFT relaxed 5 of the proposed structures.", "known_errors": ["Against 9 binding energies of H, O and small molecules on Ru, Rh and Ir, derived from measurements, the mean absolute error was 0.33 eV (29% of the mean size) in rev-vdW-DF2, 0.49 (43%) in r²SCAN+rVV10, 0.33 (29%) in optB88-vdW and 0.29 (25%) in RPBE. In rev-vdW-DF2, all of them were too strong. RPBE's error is mostly that of NH₃ and two alkanes, which it binds too weakly or not at all. In rev-vdW-DF2, 7 differences between them of over 0.2 eV (0.61 on average) were 25% off, and 100% had the right sign. So rev-vdW-DF2 missed our pass mark (0.2 eV and 25%, with differences under 50% off and 85% right in sign). Trends between faces are barely tested. No measured case had a halogen, a precursor or a large ligand, or was on Mo or a compound.", "In all 26 whole reactions that were checked against tabulated enthalpies (of metal halides, carbonyls and RuO₄), all four methods put the way from the gaseous precursor to the film too far uphill, by a mean 1.6 to 1.9 eV a molecule (47% to 57% of the mean size). Their spread doesn't show this error, and how it's shared among the steps is unknown.", "A random 75 early fragments were searched again, about three times as hard and from another seed. In rev-vdW-DF2 that found a state over 0.1 eV lower (3% of a mean formation energy) in 6 of them, by at most 0.8 eV. The larger ones among them had had about 50 to 65 starts on PET-MAD, where later ones have 112."], "first_starts_that_became_something_else_on_PET-MAD": {"Ta(NH2)I4* + I*": 36, "Ta(NH2)I3* + 2 I*": 35, "Ta(NH2)I2* + 3 I*": 24, "TaI3* + NH2* + 2 I*": 3, "others": 2}, "formation_energy_eV": {"reaction": "Ta(solid) + 5 HI(g) + NH3(g) → Ta(NH2)I5* + 3 H2(g)", "rev-vdW-DF2": -7.9, "r²SCAN+rVV10": -8.8, "optB88-vdW": -8.44, "RPBE": -5.57, "range": "3.23 eV, 42% of their mean size (0.90 eV without RPBE)", "signs": "agree"}, "in_rev-vdW-DF2": {"bonded": "I to 3 Ta; I to 1 Ta; I to 2 Ta", "bonds_to_the_slab_Å": {"I4–Ta(s)": [2.85, 3.18, 3.36], "I5–Ta(s)": [2.86], "I6–Ta(s)": [2.88, 3.15]}, "own_bonds_Å": {"Ta1–I2": 2.68, "Ta1–I3": 2.69, "Ta1–I4": 3.38, "Ta1–I5": 2.93, "Ta1–I6": 3.07, "Ta1–N7": 1.94, "N7–H8": 1.02, "N7–H9": 1.02}, "bader_charge_e": -1.06, "bader_charges_e": {"Ta1": 1.68, "I2": -0.42, "I3": -0.43, "I4": -0.5, "I5": -0.48, "I6": -0.5, "N7": -1.16, "H8": 0.38, "H9": 0.37}, "work_function_eV": {"clean": 4.28, "with_it": 4.36}, "d_band_centre_of_the_bonded_atoms_when_clean_eV": 0.91, "moment_of_the_cell_μB": 1.15, "largest_move_of_a_slab_atom_Å": 0.09, "wavenumbers_cm-1": "13 19 28 33 39 48 51 57 58 63 65 80 91 108 115 119 139 172 181 195 304 584 661 667 1503 3364 3445", "poses_and_their_eV_above_it_on_the_structures_mesh": [["I to 3 Ta; I to 1 Ta; I to 2 Ta", 0.0], ["I to 1 Ta; I to 3 Ta; I to 2 Ta", 0.0]], "structure_Å": "Ta1 0.00 0.00 3.40; I2 -1.11 2.43 3.66; I3 1.99 0.27 5.19; I4 2.16 1.86 1.58; I5 1.52 -2.14 2.11; I6 -2.45 -0.64 1.66; N7 -0.98 -1.20 4.57; H8 -0.66 -1.42 5.52; H9 -1.87 -1.67 4.39; Ta(s) 3.78 1.07 -1.25; Ta(s) 0.30 1.10 -0.88; Ta(s) 2.50 3.75 -0.53; Ta(s) 2.52 -1.53 -0.49; Ta(s) -1.58 -1.54 -1.23; Ta(s) -2.89 1.18 -0.52"}, "doubts": ["Some of these results are doubtful; see the notes after them."], "notes_on_the_results": {"doubts": ["In DFT 3 of its 5 starts didn't stay whole, and the lowest of those became Ta(NH2)I3* + 2 I*, so this minimum may be a high and short-lived one, whose energy is no guide to how strongly the face binds it."]}, "run_times": ["a search for a fragment's poses with the learned potential PET-MAD (105 atoms): 875 s on 16 vCPUs (AMD EPYC).", "relaxations with a learned potential, and not DFT (105 atoms): 36 s on one shared H100.", "rev-vdW-DF2 relaxation of a slab, 6 runs (96 to 105 atoms): 72 to 3,590 s each on 16 vCPUs (AMD EPYC, Intel Xeon).", "rev-vdW-DF2 single point on a slab, with a search for lower electronic states, 2 runs (96 atoms): 88 to 674 s each on 16 vCPUs (AMD EPYC, Intel Xeon).", "r²SCAN+rVV10 single point on a slab, with a search for lower electronic states (96 atoms): 280 s on 16 vCPUs (AMD EPYC).", "optB88-vdW single point on a slab, with a search for lower electronic states (96 atoms): 127 s on 16 vCPUs (Intel Xeon).", "RPBE single point on a slab, with a search for lower electronic states (96 atoms): 103 s on 16 vCPUs (Intel Xeon).", "rev-vdW-DF2 single point on a slab, with a search for lower electronic states (105 atoms): 350 s on 32 vCPUs (AMD EPYC).", "rev-vdW-DF2 force constants of an adsorbate by finite differences in the DFT code, 2 runs (105 atoms): 1,703 to 1,740 s each on 16 vCPUs (AMD EPYC).", "r²SCAN+rVV10 single point on a slab, with a search for lower electronic states (105 atoms): 2,597 s on 32 vCPUs (Intel Xeon).", "optB88-vdW single point on a slab, with a search for lower electronic states (105 atoms): 343 s on 32 vCPUs (AMD EPYC).", "RPBE single point on a slab, with a search for lower electronic states (105 atoms): 323 s on 32 vCPUs (AMD EPYC)."]}